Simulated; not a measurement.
{"formula": "SrY2O4", "space_group": "Pnma", "property": "orbital make-up of the electronic states", "method": {"name": "r²SCAN, with Löwdin's projections of the states", "program": "our DFT code", "known_error": "In our tests on 61 crystals, our DFT code and VASP agreed within 0.05 eV on a centre and 1 point on a share nine times in ten, but another choice of orbitals often changes a share by 10 to 60% of itself, and typically moves a centre by 0.1 eV, or by 0.3 for an early metal's d and 0.7 for a metal's p."}, "notes": ["Our DFT code projects the states on free atoms' orbitals, made orthogonal by Löwdin's method, and our own script averages over energy, so counts and shares are approximate.", "A shell's centre is the mean energy of the middle 80% of its filled states, over all its element's atoms, and its marks are the means around their 10% and 90% points. Its count includes its share of the bonds, so a formally empty shell has one too.", "What a shell has below the lowest energy that is counted, as in the 2s bands of N, O and F, is left out, so its count can be short.", "Energies are from the valence-band top, and states are counted down to −12 eV. A shell may have gaps between its marks, so its centre is a mean and needn't be a level. Weight in a distant band can pull a mark far out, and the centre too.", "The shares of the highest filled and the lowest empty state are means over any states that are degenerate with them. Those within 0.3 eV can differ, since a flatter band nearby can outweigh that state.", "The rest of the states lies in shells that aren't named, such as most elements' outer s, or in no orbital, as between the atoms. Most metals' empty p shells aren't projected on, so their neighbours' counts and shares take in part of that weight.", "The empty d shell of Sr is projected on for the shares, and not for the counts.", "The d shells of Sr and Y are wide enough to take in part of the neighbours' states, so their weight in the filled states can be too high.", "The remaining notes are on the crystal's structure and ground state.", "The gap in r²SCAN is typically 20 to 30% too narrow, by our tests."], "values": {"filled_shells": {"Y 4d": {"electrons_per_atom": 1.2, "centre_eV": -1.95, "lower_mark_eV": -2.7, "upper_mark_eV": -1.0}, "O 2p": {"electrons_per_atom": 5.0, "centre_eV": -1.36, "lower_mark_eV": -2.5, "upper_mark_eV": -0.4}}, "shares_within_0.3_eV_of_the_valence_band_top_percent": {"O 2p": 94, "Y 4d": 2, "Sr 4d": 1, "the rest": 3}, "shares_within_0.3_eV_of_the_conduction_band_bottom_percent": {"Y 4d": 49, "Sr 4d": 38, "O 2p": 9, "the rest": 4}, "shares_of_the_highest_filled_state_percent": {"O 2p": 97, "Y 4d": 1, "the rest": 2}, "shares_of_the_lowest_empty_state_percent": {"Y 4d": 48, "Sr 4d": 39, "O 2p": 8, "the rest": 4}}, "structure": {"cell": {"a": 10.073, "b": 3.409, "c": 11.921}, "sites": [["Sr", "4c", 0.2472, 0.25, 0.1496], ["Y", "4c", 0.0769, 0.25, 0.3879], ["Y", "4c", 0.0771, 0.25, 0.8895], ["O", "4c", 0.075, 0.25, 0.5774], ["O", "4c", 0.2886, 0.25, 0.825], ["O", "4c", 0.3743, 0.25, 0.5199], ["O", "4c", 0.4855, 0.25, 0.2839]], "relaxed_in": "r²SCAN", "starting_structure": "a measured one from the Crystallography Open Database"}, "ground_state": {"method": "r²SCAN", "program": "our DFT code", "energy_above_hull_meV_per_atom": 0, "magnetic_order": "none"}, "run_times": {"this_property": ["Our DFT code, r²SCAN single point with density of states, 2 runs (28 atoms, 72 k-points, 480-point k-mesh for the density of states): 37 to 49 s each on 16 vCPUs (AMD EPYC).", "Of these, the runs added for the analysis of the shells used 13 vCPU-minutes.", "Of these, the runs added for the analysis of the band edges used 9.9 vCPU-minutes."]}}